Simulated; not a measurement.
{"material": "amorphous SiO₂/largely crystalline HfO₂ with an oxide layer of 75% Rb and 25% Nb", "family": "dipole layers between amorphous silica and largely crystalline hafnia", "design": {"dopant": "Nb", "codopant": "Rb", "share": 75}, "added_cations_1e14_per_cm2": {"Nb": 1.81, "Rb": 5.44}, "method": "Learned potentials made this structure. NEP89 quenched the two films, and PET-MAD relaxed them, and then, with every mass set to 25 u, melted the middle of the stack at 5000 K, held it at 3200 K for 4.5 ps, cooled it to 1400 K in 9 ps and then to 100 K, and relaxed it. r²SCAN at 500 eV (PAW, Γ point, dipole correction) then relaxed it for up to 12 steps, towards 0.12 eV/Å. Atoms tagged 0 stayed where the potentials put them, and those tagged 2 moved as one body. The undoped stacks' and crystalline oxides' values were calculated beforehand in the DFT code, with the same PAW files. A threshold shift is the vacuum step of a blank, which is the same stack with a layer of HfO₂, less this stack's.", "check_against_measurements": "This method missed its check: for six elements, differences between mean shifts were 0.32 V off, where 0.25 was allowed and predicting no change gives 0.44. That supports a large change's direction, and not its size. The other quantities are unchecked. No measured shift was compared for Nb. No measured shift was compared for Rb.", "limits": "There is no silicon channel, gate metal or fixed charge, and the layer was put at the interface by hand. The potentials have no explicit long-range electrostatics. PET-MAD's energies favour large dipoles more than r²SCAN's do, so it probably exaggerates differences between layers. The slab's free faces can set its gap. The melt's height is fixed by an assumed volume for each oxide, which the added thickness mostly repeats.", "note": "This is one small glass. Its step scatters from glass to glass by 0.6 to 1.2 V, depending on the layer, so only the mean of many is a prediction. A state's shares are as the DFT code divides it among the atoms, and another division would give other shares.", "zero_of_the_shifts": "The blank only adds HfO₂ to HfO₂, which should shift nothing, yet its vacuum step lies 0.26 ± 0.05 V from that of the stack with no layer, for an unknown cause. So the zero of these shifts is unsure by about that much, and those from the blank were mostly more negative than the measured ones.", "threshold_shift_of_all_cells_V": {"mean": -1.664, "standard_error": 0.115, "cells": 126, "mean_from_the_stack_with_no_layer": -1.396}, "r2SCAN": {"vacuum_step_hafnia_less_silica_eV": 0.622, "slab_gap_eV": 3.292, "highest_filled_state_shares": {"O": 0.95, "Si": 0.0, "Hf": 0.04, "Rb": 0.0, "Nb": 0.0}, "lowest_empty_state_shares": {"O": 0.61, "Si": 0.38, "Hf": 0.0, "Rb": 0.01, "Nb": 0.0}, "threshold_shift_V": -1.588, "largest_force_left_eV_per_angstrom": 0.162, "dopants": {"Nb": {"effective_coordination_number": 4.0, "oxygen_bond_angstrom": 1.885, "share_of_its_oxygens_on_Si": 0.2, "share_of_its_oxygens_on_Hf": 0.6}, "Rb": {"effective_coordination_number": 6.27, "oxygen_bond_angstrom": 2.956, "share_of_its_oxygens_on_Si": 0.62, "share_of_its_oxygens_on_Hf": 0.41}}, "Si_O_Si_bridges": 44, "oxygens_on_one_Si": 8, "O_O_bonds": 0}, "HSE06_on_that_structure": {"vacuum_step_hafnia_less_silica_eV": 0.535, "slab_gap_eV": 4.254}, "structure_from_the_learned_potentials": {"cell_angstrom": [10.5, 10.5, 29.0], "elements": "O Si Si Si O O O Si O O O O O O O Si O O Si Si O O Si O O Si O O Si O Si O Si O Si O O O Si O O O O O Si Si O O O Si O O O O Si O O Si O O O O O Si O Si O Si Si Si O O O O Hf O O O Hf Hf O Hf O Hf Hf O O Hf O O O O Hf O O O O Hf Hf O O O Hf O O Hf O O O O Hf O Hf Hf O O Hf Hf Hf O O O O O O O O O Hf O O Hf Hf Hf Hf O O O O Hf O O O O Rb Nb Rb O O O Rb O Rb O Rb O Rb O Nb O", "tags": "0001010110010101001110110111000101111000000100001001010101111010110001011212121111122222121211121222222211212221121212112122121111212212112221111111111111111111", "positions_angstrom": [[7.743, 0.365, 5.432], [9.655, 6.299, 8.051], [7.18, 1.645, 6.307], [9.886, 7.608, 10.814], [1.966, 5.513, 5.634], [0.818, 2.665, 10.698], [10.245, 7.582, 7.266], [2.052, 9.165, 10.181], [1.555, 0.111, 10.766], [6.762, 8.245, 5.238], [7.498, 1.3, 7.885], [9.565, 0.808, 10.173], [8.402, 5.485, 7.4], [7.93, 0.644, 12.334], [0.429, 5.288, 7.972], [1.17, 0.565, 14.893], [3.124, 0.401, 6.658], [3.268, 7.054, 7.396], [1.336, 8.134, 14.625], [1.979, 3.784, 11.031], [6.119, 4.744, 11.271], [9.973, 4.476, 5.681], [5.278, 6.034, 11.059], [5.799, 7.586, 11.557], [5.882, 6.712, 7.225], [0.783, 5.897, 12.629], [9.037, 8.903, 11.231], [7.195, 10.208, 9.991], [1.796, 0.036, 7.528], [5.55, 1.588, 6.108], [4.544, 6.226, 7.983], [0.897, 8.051, 10.429], [3.195, 3.532, 8.075], [9.277, 6.726, 9.569], [1.849, 3.476, 14.009], [1.254, 1.961, 14.064], [1.309, 5.248, 11.229], [1.057, 1.199, 8.423], [6.973, 10.341, 8.434], [4.412, 6.795, 5.098], [4.245, 4.676, 7.601], [9.366, 8.758, 5.246], [4.045, 2.17, 8.184], [3.888, 6.287, 11.998], [7.913, 9.271, 5.827], [8.308, 4.665, 6.003], [7.144, 5.593, 5.199], [2.264, 9.379, 8.574], [2.658, 3.452, 12.508], [2.872, 6.86, 5.819], [5.365, 10.351, 8.076], [4.752, 6.353, 9.542], [7.734, 9.245, 7.475], [3.392, 8.78, 10.978], [6.051, 6.814, 5.613], [1.6, 7.072, 13.387], [7.751, 3.126, 5.977], [8.449, 10.442, 11.044], [1.752, 9.685, 14.063], [4.237, 8.565, 13.509], [2.322, 7.791, 15.874], [1.903, 3.441, 7.063], [9.881, 6.592, 12.114], [0.908, 4.65, 6.54], [2.882, 3.804, 9.686], [4.24, 7.905, 12.062], [0.64, 10.018, 6.557], [0.274, 8.526, 6.066], [4.538, 0.976, 7.226], [0.62, 1.202, 10.005], [1.712, 7.989, 5.428], [10.185, 0.284, 15.317], [9.079, 3.677, 19.088], [2.199, 5.81, 22.08], [10.398, 2.282, 19.74], [10.172, 2.315, 21.874], [6.029, 0.554, 20.306], [2.2, 9.311, 22.083], [4.842, 2.329, 19.668], [4.686, 5.799, 19.696], [6.557, 2.317, 18.451], [10.338, 5.716, 19.691], [8.492, 6.055, 18.981], [3.666, 9.309, 23.481], [6.33, 0.566, 22.379], [7.445, 2.318, 22.081], [4.917, 5.816, 21.897], [6.33, 7.564, 22.379], [8.028, 7.868, 16.623], [4.96, 0.563, 23.853], [2.945, 9.29, 18.249], [7.776, 4.066, 23.898], [10.378, 9.387, 19.642], [6.102, 4.124, 20.203], [0.793, 4.061, 20.348], [7.442, 9.316, 22.084], [2.416, 0.53, 15.999], [3.665, 2.309, 23.481], [8.922, 2.314, 23.462], [10.214, 7.565, 23.828], [7.774, 0.567, 23.896], [10.171, 5.814, 21.874], [3.664, 5.81, 23.479], [4.917, 9.315, 21.898], [0.731, 7.53, 20.235], [2.295, 0.735, 18.173], [2.517, 7.559, 23.897], [0.206, 8.024, 17.892], [2.518, 4.06, 23.897], [4.961, 7.561, 23.854], [1.086, 0.56, 22.362], [3.755, 2.26, 17.798], [2.189, 7.392, 17.95], [1.085, 4.059, 22.359], [3.468, 7.418, 19.723], [2.517, 0.559, 23.902], [7.385, 0.365, 18.73], [8.922, 5.813, 23.461], [2.622, 3.987, 17.65], [1.191, 2.552, 18.164], [10.216, 4.061, 23.83], [8.497, 8.978, 19.153], [10.213, 0.564, 23.829], [4.961, 4.063, 23.855], [3.596, 4.048, 19.561], [4.918, 2.316, 21.898], [3.625, 0.661, 19.77], [6.01, 7.509, 20.251], [4.52, 9.258, 19.777], [10.289, 8.135, 15.021], [2.2, 2.308, 22.083], [7.208, 7.59, 18.39], [1.085, 7.561, 22.359], [8.921, 9.314, 23.461], [9.566, 9.297, 16.639], [7.444, 5.815, 22.082], [3.546, 5.828, 17.661], [8.079, 0.128, 16.924], [7.775, 7.564, 23.896], [6.33, 4.065, 22.38], [10.17, 9.314, 21.874], [1.096, 5.476, 18.13], [1.066, 0.56, 20.223], [6.088, 5.811, 18.184], [8.564, 3.892, 10.629], [3.947, 10.053, 14.83], [4.934, 6.265, 15.366], [8.99, 0.851, 19.786], [0.338, 10.451, 17.934], [0.64, 4.61, 13.645], [5.182, 1.923, 11.451], [7.54, 4.134, 16.684], [7.355, 1.756, 14.963], [5.958, 9.291, 18.397], [7.45, 8.688, 13.791], [5.235, 9.508, 15.864], [9.731, 5.58, 16.011], [4.614, 0.948, 13.97], [7.361, 4.209, 18.441], [2.479, 3.912, 15.432]]}, "structure_after_r2SCAN": {"cell_angstrom": [10.5, 10.5, 29.0], "elements": "O Si Si Si O O O Si O O O O O O O Si O O Si Si O O Si O O Si O O Si O Si O Si O Si O O O Si O O O O O Si Si O O O Si O O O O Si O O Si O O O O O Si O Si O Si Si Si O O O O Hf O O O Hf Hf O Hf O Hf Hf O O Hf O O O O Hf O O O O Hf Hf O O O Hf O O Hf O O O O Hf O Hf Hf O O Hf Hf Hf O O O O O O O O O Hf O O Hf Hf Hf Hf O O O O Hf O O O O Rb Nb Rb O O O Rb O Rb O Rb O Rb O Nb O", "tags": "0001010110010101001110110111000101111000000100001001010101111010110001011212121111122222121211121222222211212221121212112122121111212212112221111111111111111111", "positions_angstrom": [[7.743, 0.365, 5.432], [9.655, 6.299, 8.051], [7.18, 1.645, 6.307], [9.786, 7.652, 10.784], [1.966, 5.513, 5.634], [0.73, 2.696, 10.599], [10.245, 7.582, 7.266], [1.998, 9.178, 10.18], [1.562, 0.148, 10.75], [6.762, 8.245, 5.238], [7.498, 1.3, 7.885], [9.553, 0.757, 10.131], [8.402, 5.485, 7.4], [7.874, 0.795, 12.239], [0.429, 5.288, 7.972], [0.882, 0.494, 14.521], [3.124, 0.401, 6.658], [3.268, 7.054, 7.396], [1.172, 8.091, 14.364], [1.892, 3.805, 10.927], [6.165, 4.779, 11.339], [9.973, 4.476, 5.681], [5.303, 6.045, 11.062], [5.752, 7.619, 11.517], [5.882, 6.712, 7.225], [0.675, 5.868, 12.461], [8.947, 8.932, 11.269], [7.16, 10.201, 9.985], [1.796, 0.036, 7.528], [5.55, 1.588, 6.108], [4.544, 6.226, 7.983], [0.79, 8.123, 10.4], [3.195, 3.532, 8.075], [9.204, 6.809, 9.511], [1.646, 3.393, 13.792], [0.967, 1.915, 13.715], [1.236, 5.273, 11.054], [1.057, 1.199, 8.423], [6.973, 10.341, 8.434], [4.412, 6.795, 5.098], [4.245, 4.676, 7.601], [9.366, 8.758, 5.246], [4.045, 2.17, 8.184], [3.896, 6.251, 11.979], [7.913, 9.271, 5.827], [8.308, 4.665, 6.003], [7.144, 5.593, 5.199], [2.264, 9.379, 8.574], [2.56, 3.463, 12.38], [2.872, 6.86, 5.819], [5.365, 10.351, 8.076], [4.771, 6.312, 9.537], [7.734, 9.245, 7.475], [3.324, 8.718, 10.946], [6.051, 6.814, 5.613], [1.556, 7.003, 13.176], [7.751, 3.126, 5.977], [8.41, 10.472, 11.028], [1.532, 9.623, 13.731], [4.176, 8.55, 13.481], [2.121, 7.765, 15.621], [1.903, 3.441, 7.063], [9.768, 6.565, 12.011], [0.908, 4.65, 6.54], [2.876, 3.795, 9.655], [4.187, 7.88, 12.039], [0.64, 10.018, 6.557], [0.274, 8.526, 6.066], [4.538, 0.976, 7.226], [0.592, 1.2, 9.986], [1.712, 7.989, 5.428], [9.9, 0.173, 14.894], [8.796, 3.573, 18.625], [1.914, 5.693, 21.654], [10.063, 2.168, 19.33], [9.887, 2.198, 21.447], [5.746, 0.427, 19.864], [1.915, 9.194, 21.657], [4.572, 2.21, 19.263], [4.402, 5.711, 19.301], [6.277, 2.206, 18.009], [10.021, 5.588, 19.29], [8.183, 5.927, 18.557], [3.38, 9.192, 23.054], [6.045, 0.45, 21.952], [7.16, 2.201, 21.655], [4.632, 5.699, 21.47], [6.045, 7.447, 21.952], [7.738, 7.756, 16.199], [4.675, 0.446, 23.427], [2.662, 9.202, 17.893], [7.491, 3.95, 23.471], [10.065, 9.279, 19.233], [5.838, 4.017, 19.758], [0.498, 3.944, 19.916], [7.157, 9.199, 21.657], [2.103, 0.533, 15.642], [3.38, 2.192, 23.054], [8.637, 2.198, 23.035], [9.93, 7.448, 23.402], [7.489, 0.45, 23.47], [9.886, 5.697, 21.447], [3.379, 5.693, 23.052], [4.632, 9.198, 21.471], [0.465, 7.404, 19.794], [1.997, 0.636, 17.847], [2.232, 7.442, 23.47], [-0.092, 7.928, 17.504], [2.232, 3.943, 23.47], [4.676, 7.444, 23.427], [0.801, 0.443, 21.935], [3.458, 2.164, 17.455], [1.887, 7.3, 17.669], [0.8, 3.943, 21.932], [3.19, 7.335, 19.388], [2.232, 0.442, 23.475], [7.084, 0.234, 18.281], [8.637, 5.697, 23.034], [2.3, 3.891, 17.406], [0.88, 2.432, 17.78], [9.931, 3.944, 23.403], [8.202, 8.87, 18.69], [9.928, 0.447, 23.403], [4.676, 3.946, 23.428], [3.316, 3.937, 19.238], [4.633, 2.2, 21.471], [3.339, 0.564, 19.416], [5.746, 7.387, 19.824], [4.245, 9.168, 19.374], [10.111, 8.031, 14.675], [1.915, 2.191, 21.656], [6.914, 7.468, 17.966], [0.8, 7.444, 21.932], [8.636, 9.197, 23.035], [9.299, 9.203, 16.249], [7.159, 5.698, 21.655], [3.242, 5.735, 17.369], [7.812, 0.038, 16.486], [7.49, 7.447, 23.469], [6.045, 3.948, 21.953], [9.886, 9.197, 21.447], [0.776, 5.389, 17.732], [0.773, 0.457, 19.788], [5.784, 5.704, 17.756], [8.576, 3.598, 11.557], [3.701, 10.214, 14.528], [4.56, 5.864, 14.986], [8.688, 0.713, 19.353], [0.047, 10.343, 17.521], [0.448, 4.54, 13.404], [5.127, 2.028, 11.141], [7.208, 4.082, 16.248], [6.752, 1.798, 14.81], [5.657, 9.145, 17.957], [7.16, 8.862, 13.712], [5.043, 10.196, 15.626], [9.411, 5.535, 15.656], [4.137, 1.022, 13.426], [7.062, 4.112, 18.02], [2.27, 3.804, 15.2]]}, "run_times": ["melt and quench of 2 cells with the learned potential PET-MAD, 64 runs (160 atoms): 2,134 to 6,205 s each on 4 vCPUs (AMD EPYC, Intel Xeon).", "r²SCAN relaxation, 126 runs (160 atoms): 122 to 906 s each on 16 vCPUs (AMD EPYC, Intel Xeon).", "HSE06 single point, 4 runs (160 atoms): 405 to 897 s each on 16 vCPUs (AMD EPYC, Intel Xeon)."]}